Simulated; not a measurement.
{"formula": "Lu3O2F5", "space_group": "Pnma", "property": "electric field gradients and quadrupole couplings", "method": {"name": "r²SCAN", "program": "dft", "known_error": "In our tests on 74 crystals, 83 quadrupole couplings of various elements lay typically 10% from the measured ones, and within 25% four times in five, though small ones can be far off."}, "notes": ["The gradients are for atoms at rest. Vzz is the tensor's principal value of largest size. A coupling is the size of eQVzz/h, for the isotope's tabulated quadrupole moment Q (Stone, IAEA, INDC(NDS)-0833, 2021). A site's number counts its element's sites in the structure's order.", "Spin–orbit coupling is left out, which can move the gradients at and beside Lu. In our tests it moved some heavy elements' by next to nothing, and Bi's in Bi₂Se₃ by over half.", "The remaining notes are on the crystal's structure and ground state.", "The gap of a halide in r²SCAN is typically 25 to 35% too narrow, by our tests."], "caution": "Some of these results are doubtful; see the notes after them.", "structure": {"cell": {"a": 5.527, "b": 16.869, "c": 5.255}, "sites": [["Lu", "4c", 0.2376, 0.25, 0.0435], ["Lu", "8d", 0.1732, 0.0973, 0.461], ["O", "8d", 0.0381, 0.6685, 0.7982], ["F", "4c", 0.1104, 0.25, 0.6421], ["F", "8d", 0.118, 0.5138, 0.7146], ["F", "8d", 0.1647, 0.6256, 0.3258]], "relaxed_in": "r²SCAN", "starting_structure": "a calculated one from the Materials Project"}, "values": {"sites": {"Lu1": {"Vzz_1e21_V_per_m2": -9.19, "asymmetry": 0.43, "isotope": "175Lu", "quadrupole_coupling_size_MHz": 775, "highest_NQR_line_MHz": 163}, "Lu2": {"Vzz_1e21_V_per_m2": 17.6, "asymmetry": 0.54, "isotope": "175Lu", "quadrupole_coupling_size_MHz": 1486, "highest_NQR_line_MHz": 309}, "O": {"Vzz_1e21_V_per_m2": -0.76, "asymmetry": 0.28, "Vzz_axis": "at 39° to its shortest bond (to Lu)", "isotope": "17O", "quadrupole_coupling_size_MHz": 0.471, "highest_NQR_line_MHz": 0.139}, "F1": {"Vzz_1e21_V_per_m2": 3.25, "asymmetry": 0.14}, "F2": {"Vzz_1e21_V_per_m2": -3.25, "asymmetry": 0.92}, "F3": {"Vzz_1e21_V_per_m2": -4.57, "asymmetry": 0.65}}}, "ground_state": {"method": "r²SCAN", "program": "dft", "energy_above_hull_meV_per_atom": 0, "magnetic_order": "none"}, "notes_on_the_results": {"notes": ["By Löwdin's projections, O's p orbital along the axis of Vzz holds 1.68 electrons, and the two across it 1.67 each on average. These counts move charge from anions to cations, so they compare only between sites with like neighbours, and to about 0.03 electron. In our tests an imbalance of under 0.2 electron followed the gradient poorly.", "Where the asymmetry is near 1, Vzz's sign and axis say little."]}, "run_times": {"this_property": ["r²SCAN single point with electric field gradients (40 atoms, 100 k-points): 36 s on 16 vCPUs (Intel Xeon).", "r²SCAN single point (40 atoms, 100 k-points): 27 s on 16 vCPUs (AMD EPYC).", "Together these used 17 vCPU-minutes."]}}